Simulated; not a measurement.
{"formula": "RhPd2Pt", "space_group": "P4/mmm", "property": "Bader charges", "method": {"name": "r²SCAN, with Bader's analysis of the density", "program": "our DFT code", "known_error": "In our tests on over 100 crystals, our DFT code's and VASP's mean charges of an element differed by 0.01 e in the median, and by about 0.3 e at most, in perchlorates, where our DFT code's match a calculation with all the electrons."}, "notes": ["A Bader charge is not an oxidation state: in a salt it's usually smaller, and in an alloy it also counts how the atoms share the space.", "Our own script averages the atoms' charges, and gives any maximum of the density on a bond between two like atoms of a non-metal or metalloid to those atoms.", "Electrons between the atoms, as in an electride, count as an atom's unless the density has a maximum there.", "The values leave out spin–orbit coupling.", "The remaining notes are on the crystal's structure and ground state.", "The magnetic orders were compared without spin–orbit coupling, which is strong on Rh, and can change which is lowest.", "r²SCAN can give a metal moments that are too large, or that the real one lacks, and can choose the wrong order."], "values": {"mean_charges_e": {"Rh": 0.17, "Pd": 0.05, "Pt": -0.27}, "mean_basin_volumes_Å3": {"Rh": 14.3, "Pd": 14.2, "Pt": 16.6}}, "structure": {"cell": {"a": 3.876, "c": 3.946}, "sites": [["Rh", "1a", 0, 0, 0], ["Pd", "2e", 0, 0.5, 0.5], ["Pt", "1c", 0.5, 0.5, 0]], "relaxed_in": "r²SCAN", "starting_structure": "a calculated one from the Alexandria database"}, "ground_state": {"method": "r²SCAN", "program": "our DFT code", "energy_above_hull_meV_per_atom": 60, "magnetic_order": "ferromagnetic"}, "run_times": {"this_property": ["Our DFT code, r²SCAN single point with Bader charges (4 atoms, 3,456 k-points, spin-polarised): 2.5 min on 4 vCPUs (Intel Xeon)."]}}